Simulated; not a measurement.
{"molecule": "SiMe2(NH2)2", "what": "How diaminodimethylsilane ionises, takes up an electron and breaks into ions, in the gas", "formula": "C2H10N2Si", "ligands": {"Me": "methyl", "NH2": "amido"}, "about": "Each species is calculated as one molecule in vacuum, in its lowest form found. Molecules are chosen to fill series, and some have never been made.", "series": ["The ions of MMe2(NH2)2, in the gas", "The ions of Si(NH2)2X2, in the gas", "The ions of SiMe2X2, in the gas", "The ions of SiMeₙ(NH2)2, in the gas", "The ions of SiMe₄₋ₙ(NH2)ₙ, in the gas", "The ions of SiMe2(NH2)ₙ, in the gas", "Ions by the loss of Me from MMe2(NH2)2, in the gas", "Ions by the loss of X from Si(NH2)2X2, in the gas", "Ions by the loss of Me from SiMe2X2, in the gas", "Ions by the loss of Me from SiMe₄₋ₙ(NH2)ₙ, in the gas", "Ions by the loss of Me from SiMe2(NH2)ₙ, in the gas", "Ions by the loss of NH2 from MMe2(NH2)2, in the gas", "Ions by the loss of NH2 from Si(NH2)2X2, in the gas", "Ions by the loss of X from SiMe2X2, in the gas", "Ions by the loss of NH2 from SiMeₙ(NH2)2, in the gas", "Ions by the loss of NH2 from SiMe₄₋ₙ(NH2)ₙ, in the gas"], "method": {"program": "PySCF 2.15.1, with density fitting. Our own code converges most of its orbitals, by direct minimisation, moves the atoms, and does some of its sums in a faster order.", "structures": "Relaxed in ωB97X-D3(BJ) and def2-TZVP (def2-SVP on C and H past 12 atoms), with core potentials beyond Kr, and with diffuse s and p functions for an anion. Differences of its forces gave the harmonic vibrations. Hirshfeld's charges and spins rest on spherical, spin-restricted Hartree–Fock atoms in their ground configurations, with fractional fillings.", "search": "A neutral's shapes, conformers and spins were searched with the learned potential OrbMol-v2, and then with DFT. Each ion was relaxed in its likely spins, first in def2-SVP, from the neutral's structure, from forms that the potential proposed and, with up to 8 atoms, from stretched and bent ones. It's the lowest form that any start reached, even if its bonds changed. Other isomers weren't searched for, and may lie lower.", "energies": "Differences of single points on those structures, with all electrons and scalar relativity (X2C), in x2c-TZVPPall with diffuse s, p and d functions (on H, x2c-TZVPall with a diffuse s). Each electronic state is the lowest found in ωB97X-D3(BJ), and the other methods start from it. Open shells are unrestricted, and so is a singlet where that was found to lower it. The main method is ωB97M-V, whose VV10 term is added after convergence, and B2GP-PLYP is a double hybrid. Each species has the spin that is lowest in ωB97M-V, unless all three other functionals put another lower. PBE0, and r²SCAN more so, tend to spread a hole or an extra electron too widely, which makes such ions too stable. An anion counts only if it holds its electron, in ωB97M-V and at its own structure, since the energy of one that doesn't depends on the basis.", "CCSD(T)": "On BHandHLYP's determinant of the same state, in x2c-QZVPPall with diffuse s to f functions (on H, x2c-TZVPPall with diffuse s and p). The empty orbitals are cut to the natural ones with fillings over about 10⁻⁴, and MP2 adds the rest. The valence is correlated, with the outer core of groups 1 to 12 and the filled d shell of groups 13 and 14. It isn't extrapolated to a complete basis.", "shared_terms": "Every method's value includes the same spin–orbit shift, from two-component X2C with Boettger's screening, in a split-valence basis, with 30% exact and 70% non-collinear Slater exchange, whose spin part is scaled where a transition metal's spin would otherwise change. In tests that scaling itself lowered a state by up to 0.14 eV (2% of an ionisation energy), and which states had it isn't recorded. The shift can also miss much of a degenerate level's lowering, which matters most in small radicals of heavy metals. Adiabatic values and thresholds are for 0 K, with the same unscaled zero-point energies. Vertical ones have none. An affinity is positive where the anion lies below the neutral.", "neutrals_whose_search_was_refined_in_PBE0-D3(BJ)_in_dft": ["SiMe2(NH2)2", "SiMe(NH2)2", "CH3", "SiMe2(NH2)", "NH2"]}, "checks_against_measurements": ["On 58 measured vertical ionisation energies of main-group molecules (all closed-shell, and mostly halides, hydrides and organics), ωB97M-V is off by a mean of 0.14 eV (1.3%), which passes the limit of 3% that was set beforehand, as do its trends. It had no case like this one, so this counts as unchecked.", "On 34 measured adiabatic ionisation energies of main-group molecules (mostly small hydrides, halides and alkyls, and none of Ga, In, Sn or Zn), ωB97M-V is off by a mean of 0.16 eV (1.6%), which passes the limit of 3% that was set beforehand, as do its trends. It had no case like this one, so this counts as unchecked.", "On 16 measured thresholds of dissociative ionisation (of halomethanes, three hydrides and three carbonyls), ωB97M-V is off by a mean of 0.25 eV (2.1%), which passes the limit of 3% that was set beforehand, as do its trends. It had no case like this one, so this counts as unchecked.", "Vertical affinities and the other thresholds have no check of their own."], "check_of_the_search": "120 of these molecules, of up to 25 atoms, were drawn at random and calculated again from other starts, with twice the search. Of 63 main-group ones, 59 kept their ionisation energies and adiabatic affinity within 0.05 eV (about 0.5% of an ionisation energy), and in 1 a value changed by over 0.2 eV or only one search found the ion. Of 57 with a transition metal, 54 kept their ionisation energies and adiabatic affinity within 0.05 eV (about 0.5% of an ionisation energy), and in none a value changed by over 0.2 eV or only one search found the ion.", "check_in_a_second_code": "Psi4 1.11 repeated ωB97M-V's single points for 56 small molecules drawn at random, from its own first guess and with no search for the electronic state. Of 99 adiabatic ionisation energies and affinities, 88 agree within 0.02 eV (about 0.2% of an ionisation energy, or 1% of an affinity), and 9 differ by over 0.1 eV. In 8 of those Psi4's total energies are the higher, as they would be if it stopped in a higher state. The median difference is 0.3 meV. ", "ionisation": {"vertical_ionisation_energy": {"eV": {"ωB97M-V": 9.18, "PBE0-D3(BJ)": 8.81, "r²SCAN-D4": 8.55, "B2GP-PLYP-D3(BJ)": 9.11, "CCSD(T)": 9.35}, "agreement": "They agree on its sign, and span 0.80 eV (9% of ωB97M-V's).", "of_which_eV": {"spin–orbit": 0.0}}, "adiabatic_ionisation_energy": {"eV": {"ωB97M-V": 8.48, "PBE0-D3(BJ)": 8.21, "r²SCAN-D4": 8.06, "B2GP-PLYP-D3(BJ)": 8.43, "CCSD(T)": 8.6}, "agreement": "They agree on its sign, and span 0.54 eV (6% of ωB97M-V's).", "of_which_eV": {"zero-point": 0.0, "spin–orbit": 0.0}}, "the_ion's_relaxation_from_the_neutral's_structure_in_ωB97M-V_eV": -0.7, "the_orbital_that_is_emptied_in_ωB97M-V": {"percent_on": {"N 2p": 64, "C 2p": 26}, "rms_radius_Å": 2.0, "without_that_electron_it_is_a": "doublet"}}, "attachment": {"notes": ["At the neutral's structure, SiMe2(NH2)2⁻ isn't bound in these calculations, so no vertical affinity is given.", "No form of SiMe2(NH2)2⁻ was found that holds its electron and lies less than 1 eV above SiMe2(NH2)2, in ωB97X-D3(BJ) and without zero-point energy."]}, "breaking": {"a_threshold_is": "The least energy that an electron has to bring, for two parts at rest in their lowest forms. An ion can appear later than that, since no barrier or rate of breaking is calculated, and attachment happens only at the molecule's resonances, which aren't calculated either. A negative threshold means that the step gives out energy. To break a bond into neutrals or an ion pair, an electron usually has to excite the molecule first, which can take several eV more than the energy given. Only the breaks that are listed were calculated, and another, such as one within a ligand or the loss of H2 or HX, may need less.", "breaks": [{"parts": [{"species": "SiMe(NH2)2", "name": "diamido(methyl)silicon", "spins": {"SiMe(NH2)2": "doublet", "SiMe(NH2)2⁺": "singlet", "SiMe(NH2)2⁻": "singlet"}, "in_ωB97M-V_eV": {"adiabatic ionisation energy": 5.28, "adiabatic electron affinity": 0.83}}, {"species": "CH3", "name": "methyl radical", "spins": {"CH3": "doublet", "CH3⁺": "singlet", "CH3⁻": "singlet"}, "in_ωB97M-V_eV": {"adiabatic ionisation energy": 9.74, "adiabatic electron affinity": 0.05}}], "thresholds": [{"bond dissociation energy at 0 K": "SiMe2(NH2)2 → SiMe(NH2)2 + CH3", "eV": {"ωB97M-V": 4.04, "PBE0-D3(BJ)": 3.8, "r²SCAN-D4": 3.63, "B2GP-PLYP-D3(BJ)": 3.87, "CCSD(T)": 3.97}, "agreement": "They agree on its sign, and span 0.41 eV (10% of ωB97M-V's).", "of_which_eV": {"zero-point": -0.21, "spin–orbit": 0.0}}, {"dissociative ionisation": "e⁻ + SiMe2(NH2)2 → SiMe(NH2)2⁺ + CH3 + 2 e⁻", "eV": {"ωB97M-V": 9.32, "PBE0-D3(BJ)": 9.27, "r²SCAN-D4": 9.14, "B2GP-PLYP-D3(BJ)": 9.24, "CCSD(T)": 9.39}, "agreement": "They agree on its sign, and span 0.25 eV (3% of ωB97M-V's).", "of_which_eV": {"zero-point": -0.15, "spin–orbit": 0.0}, "dissociation_energy_of_SiMe2(NH2)2⁺_into_these_in_ωB97M-V_eV": 0.84}, {"dissociative ionisation": "e⁻ + SiMe2(NH2)2 → SiMe(NH2)2 + CH3⁺ + 2 e⁻", "eV": {"ωB97M-V": 13.77, "PBE0-D3(BJ)": 13.79, "r²SCAN-D4": 13.78, "B2GP-PLYP-D3(BJ)": 13.64, "CCSD(T)": 13.77}, "agreement": "They agree on its sign, and span 0.15 eV (1% of ωB97M-V's).", "of_which_eV": {"zero-point": -0.17, "spin–orbit": 0.0}, "dissociation_energy_of_SiMe2(NH2)2⁺_into_these_in_ωB97M-V_eV": 5.29}, {"dissociative attachment": "e⁻ + SiMe2(NH2)2 → SiMe(NH2)2⁻ + CH3", "eV": {"ωB97M-V": 3.21, "PBE0-D3(BJ)": 3.18, "r²SCAN-D4": 3.06, "B2GP-PLYP-D3(BJ)": 3.2, "CCSD(T)": 3.15}, "agreement": "They agree on its sign, and span 0.15 eV (5% of ωB97M-V's).", "of_which_eV": {"zero-point": -0.26, "spin–orbit": 0.0}}, {"dissociative attachment": "e⁻ + SiMe2(NH2)2 → SiMe(NH2)2 + CH3⁻", "eV": {"ωB97M-V": 3.98, "PBE0-D3(BJ)": 3.87, "r²SCAN-D4": 3.76, "B2GP-PLYP-D3(BJ)": 3.92, "CCSD(T)": 3.91}, "agreement": "They agree on its sign, and span 0.22 eV (6% of ωB97M-V's).", "of_which_eV": {"zero-point": -0.24, "spin–orbit": 0.0}}, {"ion pair": "e⁻ + SiMe2(NH2)2 → SiMe(NH2)2⁺ + CH3⁻ + e⁻", "eV": {"ωB97M-V": 9.27, "PBE0-D3(BJ)": 9.35, "r²SCAN-D4": 9.27, "B2GP-PLYP-D3(BJ)": 9.29, "CCSD(T)": 9.34}, "agreement": "They agree on its sign, and span 0.08 eV (1% of ωB97M-V's).", "of_which_eV": {"zero-point": -0.18, "spin–orbit": 0.0}}]}, {"parts": [{"species": "SiMe2(NH2)", "name": "amidodimethylsilicon", "spins": {"SiMe2(NH2)": "doublet", "SiMe2(NH2)⁺": "singlet", "SiMe2(NH2)⁻": "singlet"}, "in_ωB97M-V_eV": {"adiabatic ionisation energy": 5.54, "adiabatic electron affinity": 0.83}}, {"species": "NH2", "name": "amino radical", "spins": {"NH2": "doublet", "NH2⁺": "triplet", "NH2⁻": "singlet"}, "in_ωB97M-V_eV": {"adiabatic ionisation energy": 11.11, "adiabatic electron affinity": 0.67}}], "thresholds": [{"bond dissociation energy at 0 K": "SiMe2(NH2)2 → SiMe2(NH2) + NH2", "eV": {"ωB97M-V": 4.75, "PBE0-D3(BJ)": 4.47, "r²SCAN-D4": 4.37, "B2GP-PLYP-D3(BJ)": 4.62, "CCSD(T)": 4.69}, "agreement": "They agree on its sign, and span 0.38 eV (8% of ωB97M-V's).", "of_which_eV": {"zero-point": -0.21, "spin–orbit": 0.0}}, {"dissociative ionisation": "e⁻ + SiMe2(NH2)2 → SiMe2(NH2)⁺ + NH2 + 2 e⁻", "eV": {"ωB97M-V": 10.3, "PBE0-D3(BJ)": 10.21, "r²SCAN-D4": 10.15, "B2GP-PLYP-D3(BJ)": 10.26, "CCSD(T)": 10.4}, "agreement": "They agree on its sign, and span 0.25 eV (2% of ωB97M-V's).", "of_which_eV": {"zero-point": -0.16, "spin–orbit": 0.0}, "dissociation_energy_of_SiMe2(NH2)2⁺_into_these_in_ωB97M-V_eV": 1.81}, {"dissociative ionisation": "e⁻ + SiMe2(NH2)2 → SiMe2(NH2) + NH2⁺ + 2 e⁻", "eV": {"ωB97M-V": 15.86, "PBE0-D3(BJ)": 15.57, "r²SCAN-D4": 15.45, "B2GP-PLYP-D3(BJ)": 15.7, "CCSD(T)": 15.82}, "agreement": "They agree on its sign, and span 0.41 eV (3% of ωB97M-V's).", "of_which_eV": {"zero-point": -0.27, "spin–orbit": 0.0}, "dissociation_energy_of_SiMe2(NH2)2⁺_into_these_in_ωB97M-V_eV": 7.38}, {"dissociative attachment": "e⁻ + SiMe2(NH2)2 → SiMe2(NH2)⁻ + NH2", "eV": {"ωB97M-V": 3.92, "PBE0-D3(BJ)": 3.85, "r²SCAN-D4": 3.8, "B2GP-PLYP-D3(BJ)": 3.94, "CCSD(T)": 3.87}, "agreement": "They agree on its sign, and span 0.14 eV (4% of ωB97M-V's).", "of_which_eV": {"zero-point": -0.27, "spin–orbit": 0.0}}, {"dissociative attachment": "e⁻ + SiMe2(NH2)2 → SiMe2(NH2) + NH2⁻", "eV": {"ωB97M-V": 4.08, "PBE0-D3(BJ)": 3.93, "r²SCAN-D4": 3.84, "B2GP-PLYP-D3(BJ)": 3.97, "CCSD(T)": 3.97}, "agreement": "They agree on its sign, and span 0.24 eV (6% of ωB97M-V's).", "of_which_eV": {"zero-point": -0.22, "spin–orbit": 0.0}}, {"ion pair": "e⁻ + SiMe2(NH2)2 → SiMe2(NH2)⁺ + NH2⁻ + e⁻", "eV": {"ωB97M-V": 9.62, "PBE0-D3(BJ)": 9.67, "r²SCAN-D4": 9.62, "B2GP-PLYP-D3(BJ)": 9.61, "CCSD(T)": 9.68}, "agreement": "They agree on its sign, and span 0.07 eV (1% of ωB97M-V's).", "of_which_eV": {"zero-point": -0.17, "spin–orbit": 0.0}}]}], "notes": ["In ωB97M-V the lowest dissociative ionisation here is e⁻ + SiMe2(NH2)2 → SiMe(NH2)2⁺ + CH3 + 2 e⁻, at 9.32 eV. It's the lowest in the other methods too.", "In ωB97M-V the lowest dissociative attachment here is e⁻ + SiMe2(NH2)2 → SiMe(NH2)2⁻ + CH3, at 3.21 eV. It's the lowest in the other methods too."]}, "structures": [{"species": "SiMe2(NH2)2", "spin": "singlet", "in_ωB97X-D3(BJ)": {"parts": [{"part": "Si", "count": 1, "Hirshfeld_charge_e": 0.43}, {"part": "Me", "count": 2, "distances_Å": {"Si–C": 1.872}, "Hirshfeld_charge_e": -0.1}, {"part": "NH2", "count": 2, "distances_Å": {"Si–N": 1.724}, "Hirshfeld_charge_e": -0.11}], "angles_degrees": {"C–Si–C": [109], "C–Si–N": [106, 116], "N–Si–N": [106]}, "zero_point_energy_eV": 3.443, "atoms_Å": "Si 0.000 0.000 0.000; C 1.527 -0.936 0.546; H 2.270 -0.993 -0.265; H 2.006 -0.452 1.413; H 1.267 -1.965 0.842; C -1.273 -0.080 1.370; H -0.848 0.289 2.318; H -1.615 -1.114 1.541; H -2.156 0.535 1.131; N 0.553 1.577 -0.423; H -0.091 2.266 -0.780; H 1.318 2.005 0.072; N -0.795 -0.608 -1.404; H -0.316 -0.637 -2.290; H -1.485 -1.339 -1.330"}}, {"species": "SiMe2(NH2)2⁺", "spin": "doublet", "⟨S²⟩_in_ωB97M-V": 0.76, "starts_relaxed": {"by the learned potential": 28, "by DFT": 3}, "in_ωB97X-D3(BJ)": {"parts": [{"part": "Si", "count": 1, "Hirshfeld_charge_e": 0.53, "Hirshfeld_spin": 0.02}, {"part": "Me", "count": 2, "distances_Å": {"Si–C": 1.832}, "Hirshfeld_charge_e": 0.03, "Hirshfeld_spin": 0.0}, {"part": "NH2", "count": 2, "distances_Å": {"Si–N": 1.766}, "Hirshfeld_charge_e": 0.2, "Hirshfeld_spin": 0.49}], "angles_degrees": {"C–Si–C": [120], "C–Si–N": [111], "N–Si–N": [89]}, "zero_point_energy_eV": 3.445, "atoms_Å": "Si 0.000 0.000 0.000; C 1.568 -0.873 0.367; H 2.291 -0.798 -0.460; H 2.035 -0.451 1.271; H 1.374 -1.940 0.558; C -1.357 0.015 1.230; H -1.013 0.475 2.170; H -1.676 -1.015 1.458; H -2.236 0.576 0.875; N 0.313 1.628 -0.610; H -0.415 2.330 -0.704; H 1.143 1.864 -1.146; N -0.605 -0.439 -1.600; H 0.007 -0.685 -2.371; H -1.543 -0.210 -1.915"}}], "run_times": ["ωB97X-D3(BJ) relaxations of a neutral species, with its vibrations, and its single points in four functionals and with spin–orbit coupling, and its ions at that structure, its Hartree–Fock orbitals and its dipole in small fields, in PySCF, 5 runs (3 to 15 atoms): 35 to 627 s each on 4 vCPUs (AMD EPYC, Intel Xeon).", "CCSD(T) in a quadruple-zeta basis, in PySCF, 9 runs (11 to 15 atoms): 36 to 923 s each on 8 vCPUs (AMD EPYC, Intel Xeon).", "search over the ions' shapes, conformers and spins, with the learned potential OrbMol-v2, 5 runs (3 to 15 atoms): 16 to 62 s each on 4 vCPUs (AMD EPYC, Intel Xeon).", "ωB97X-D3(BJ) relaxations of a cation, with its vibrations, and its single points in four functionals and with spin–orbit coupling, in PySCF, 5 runs (3 to 15 atoms): 17 to 852 s each on 4 vCPUs (AMD EPYC, Intel Xeon).", "ωB97X-D3(BJ) relaxations of an anion, in PySCF (15 atoms): 197 s on 4 vCPUs (AMD EPYC).", "ωB97X-D3(BJ) relaxations of an anion, with its vibrations, and its single points in four functionals and with spin–orbit coupling, in PySCF, 4 runs (3 to 12 atoms): 26 to 499 s each on 4 vCPUs (AMD EPYC, Intel Xeon).", "CCSD(T) in a quadruple-zeta basis, in PySCF, 6 runs (3 to 4 atoms): 9 to 14 s each on 4 vCPUs (AMD EPYC)."]}